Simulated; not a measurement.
{"formula": "BaMgPt2Si2", "space_group": "P-3m1", "property": "Bader charges", "method": {"name": "r²SCAN, with Bader's analysis of the density", "program": "our DFT code", "known_error": "In our tests on over 100 crystals, our DFT code's and VASP's mean charges of an element differed by 0.01 e in the median, and by about 0.3 e at most, in perchlorates, where our DFT code's match a calculation with all the electrons."}, "notes": ["A Bader charge is not an oxidation state: in a salt it's usually smaller, and in an alloy it also counts how the atoms share the space.", "Our own script averages the atoms' charges, and gives any maximum of the density on a bond between two like atoms of a non-metal or metalloid to those atoms.", "Electrons between the atoms, as in an electride, count as an atom's unless the density has a maximum there.", "The values leave out spin–orbit coupling."], "values": {"mean_charges_e": {"Ba": 1.31, "Mg": 1.64, "Pt": -1.78, "Si": 0.3}, "mean_basin_volumes_Å3": {"Ba": 27.2, "Mg": 5.2, "Pt": 27.9, "Si": 17.3}}, "structure": {"cell": {"a": 4.277, "c": 7.752}, "sites": [["Ba", "1a", 0, 0, 0], ["Mg", "1b", 0, 0, 0.5], ["Pt", "2d", "1/3", "2/3", 0.3322], ["Si", "2d", "1/3", "2/3", 0.6781]], "relaxed_in": "r²SCAN", "starting_structure": "a calculated one from the Alexandria database"}, "ground_state": {"method": "r²SCAN", "program": "our DFT code", "energy_above_hull_meV_per_atom": 53, "magnetic_order": "none"}, "run_times": {"this_property": ["Our DFT code, r²SCAN single point with Bader charges (6 atoms, 972 k-points): 18 s on 4 vCPUs (AMD EPYC)."]}}